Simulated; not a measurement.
{"formula": "KSi2O4(OH)", "space_group": "C2/m", "property": "spin–orbit splittings at the band edges", "method": {"name": "r²SCAN with spin–orbit coupling", "program": "dft", "known_error": "In our tests on 11 semiconductors with no atom heavier than tellurium, r²SCAN's split-off energies were typically 5% under the measured ones (in Carrier and Wei, arXiv:cond-mat/0403409), while its gaps are usually too narrow, and its spin splittings have had only one test against measurement (Sakano et al., arXiv:1205.3005)."}, "notes": ["The bands, and so the gap, were made self-consistent with spin–orbit coupling, with no atom moved.", "The crystal has an inversion, which with time reversal keeps every level twofold, so no band's spins are split.", "Coordinates of k are in the reciprocal axes of the conventional cell.", "The remaining notes are on the crystal's structure and ground state.", "The gap in r²SCAN is typically 20 to 30% too narrow, by our tests."], "structure": {"cell": {"a": 14.503, "b": 8.386, "c": 9.708, "beta": 123.23}, "sites": [["K", "2a", 0, 0, 0], ["K", "2c", 0, 0, 0.5], ["K", "4i", 0.3141, 0, 0.4779], ["H", "8j", 0.0856, 0.2323, 0.3026], ["Si", "8j", 0.0938, 0.3142, 0.7904], ["Si", "8j", 0.1947, 0.3152, 0.1739], ["O", "4i", 0.3179, 0, 0.7865], ["O", "4i", 0.3854, 0, 0.2354], ["O", "8j", 0.03, 0.2581, 0.3423], ["O", "8j", 0.1216, 0.2869, 0.9746], ["O", "8j", 0.1576, 0.1969, 0.2608], ["O", "8j", 0.1752, 0.2073, 0.7617]], "relaxed_in": "r²SCAN", "starting_structure": "a calculated one from the Materials Project"}, "values": {"r²SCAN_gap_without_the_coupling_eV": 5.5, "r²SCAN_gap_with_the_coupling_eV": 5.5, "valence_top_at": "near k = (0.83, 0.33, −0.25)", "conduction_bottom_at": "Γ", "valence_spin_splitting_meV": 0, "valence_spin_splitting_coefficient_α_eV_Å": 0, "conduction_spin_splitting_meV": 0, "conduction_spin_splitting_coefficient_α_eV_Å": 0}, "ground_state": {"method": "r²SCAN", "program": "dft", "energy_above_hull_meV_per_atom": 0, "magnetic_order": "none"}, "notes_on_the_results": {"notes": ["Without the coupling, neither edge is a threefold level that lies clear of the other bands, so no split-off energy is given."]}, "run_times": {"this_property": ["r²SCAN+SOC single point with band energies (36 atoms, 24 k-points, with a search for the band edges over many further k-points): 31 s on 16 vCPUs (AMD EPYC)."]}}